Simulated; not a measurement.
{"formula": "TaVMn2", "space_group": "Pmma", "property": "plasma frequency and Fermi velocity", "method": {"name": "r²SCAN", "program": "The DFT code and BoltzTraP2 26.3.1", "known_error": "In our tests on 28 metals, its plasma frequencies missed the measured ones by 13% in the median and were mostly too high, most of all in the magnets Fe and FeSn, at 1.7 and 2.6 times the measured."}, "notes": ["BoltzTraP2 interpolated the bands from 333 irreducible k-points. The sums over the Fermi surface are at 300 K, without spin–orbit coupling. The plasma frequency is Drude's, unscreened. All electrons are taken to have one mean free path λ, which isn't calculated. Correlations that make electrons heavier are left out.", "These are the figures of the magnetic order that is given, and can change much with that order.", "The remaining notes are on the crystal's structure and ground state.", "r²SCAN can give a metal moments that are too large, or that the real one lacks, and can choose the wrong order."], "caution": "The crystal's structure or ground state is in some doubt; see the notes after the results.", "values": {"plasma_frequency_eV": 4.29, "rms_fermi_velocity_1e5_m_per_s": 4.32, "resistivity_times_mean_free_path_1e-16_ohm_m2": 12.8, "lowest_plasma_frequency_eV": 3.71, "highest_plasma_frequency_eV": 4.68, "resistivity_times_mean_free_path_along_best_axis_1e-16_ohm_m2": 10.2, "resistivity_times_mean_free_path_along_worst_axis_1e-16_ohm_m2": 17.9, "spin_polarisation_of_current_percent": -11}, "structure": {"cell": {"a": 4.207, "b": 3.013, "c": 8.523}, "sites": [["Ta", "2e", 0.25, 0, 0.1268], ["V", "2e", 0.25, 0, 0.6234], ["Mn", "2f", 0.25, 0.5, 0.3841], ["Mn", "2f", 0.25, 0.5, 0.8699]], "relaxed_in": "r²SCAN", "starting_structure": "a calculated one from the Alexandria database"}, "ground_state": {"method": "r²SCAN", "program": "dft", "energy_above_hull_meV_per_atom": 84, "magnetic_order": "ferrimagnetic", "kind_of_order_is_decided_in_this_method": false}, "notes_on_the_results": {"notes": ["The plasma frequency is 4.68 eV along b, 4.43 along a and 3.71 along c, with a root mean square of 4.29.", "The resistivity times λ is 10.2 × 10⁻¹⁶ Ω m² along b, 12.3 along a and 17.9 along c, with a harmonic mean of 12.8.", "The mean plasma frequency is 2.86 eV for the majority spin and 3.19 eV for the minority spin, which add in squares. In these sums the two spins have 0.27 and 0.24 states per eV and atom, with root-mean-square velocities of 3.96 and 4.69 × 10⁵ m/s. With one relaxation time, the current's spin polarisation is 11%, in favour of the minority spin.", "The remaining notes are on the crystal's structure and ground state.", "The magnetic order is undecided, since the lowest states are too close to rank with confidence."]}, "run_times": {"this_property": ["r²SCAN single point with band energies, 3 runs (8 atoms, 800 k-points, spin-polarised): from 9 s (bands at 130 k-points) to 14 s (bands at 333 k-points) on 16 vCPUs (AMD EPYC), summing to 35 s.", "BoltzTraP2, band interpolation and Boltzmann transport, 2 runs (8 atoms, 14 bands): 12 s (130 irreducible k-points) and 13 s (333 irreducible k-points) on 4 vCPUs (AMD EPYC).", "Together these used 11 vCPU-minutes."]}}